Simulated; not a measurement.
{"formula": "V2MnPd8", "space_group": "C2/m", "property": "orbital make-up of the electronic states", "method": {"name": "r²SCAN, with Löwdin's projections of the states", "program": "our DFT code", "known_error": "In our tests on 61 crystals, our DFT code and VASP agreed within 0.05 eV on a centre and 1 point on a share nine times in ten, but another choice of orbitals often changes a share by 10 to 60% of itself, and typically moves a centre by 0.1 eV, or by 0.3 for an early metal's d and 0.7 for a metal's p."}, "notes": ["Our DFT code projects the states on free atoms' orbitals, made orthogonal by Löwdin's method, and our own script averages over energy, so counts and shares are approximate.", "A shell's centre is the mean energy of the middle 80% of its filled states, over all its element's atoms, and its marks are the means around their 10% and 90% points. Its count includes its share of the bonds, so a formally empty shell has one too.", "Energies are from the Fermi level, and states are counted down to −12 eV, or −17 for V 3d. A shell may have gaps between its marks, so its centre is a mean and needn't be a level. Weight in a distant band can pull a mark far out, and the centre too.", "Densities of states are of both spins, and are converged to about 5%, except beside narrow peaks and in dips. Those at the Fermi level are averaged over about 0.1 eV, so beside a steep edge they take in its tail.", "The rest of the states lies in shells that aren't named, such as most elements' outer s, or in no orbital, as between the atoms. Most metals' empty p shells aren't projected on, so their neighbours' counts and shares take in part of that weight.", "The remaining notes are on the crystal's structure and ground state.", "r²SCAN can give a metal moments that are too large, or that the real one lacks, and can choose the wrong order."], "structure": {"cell": {"a": 13.871, "b": 3.944, "c": 6.159, "beta": 106.25}, "sites": [["V", "4i", 0.2758, 0, 0.3538], ["Mn", "2a", 0, 0, 0], ["Pd", "4i", 0.098, 0, 0.4579], ["Pd", "4i", 0.1809, 0, 0.9172], ["Pd", "4i", 0.3564, 0, 0.8014], ["Pd", "4i", 0.4545, 0, 0.2702]], "relaxed_in": "r²SCAN", "starting_structure": "a calculated one from the Alexandria database"}, "values": {"filled_shells": {"V 3d": {"electrons_per_atom": 3.7, "centre_eV": -2.05, "lower_mark_eV": -4.7, "upper_mark_eV": -0.3}, "Mn 3d": {"electrons_per_atom": 5.4, "centre_eV": -3.1, "lower_mark_eV": -4.9, "upper_mark_eV": -1.3}, "Pd 4d": {"electrons_per_atom": 9.3, "centre_eV": -3.09, "lower_mark_eV": -5.0, "upper_mark_eV": -1.1}}, "states_at_the_fermi_level_per_eV_per_atom": 0.62, "mean_states_per_eV_per_atom_in_ranges_from_the_fermi_level": {"−1.5 to 0 eV": 1.06, "−0.3 to 0 eV": 0.72, "0 to 0.3 eV": 0.72, "0 to 1.5 eV": 0.71}, "shares_at_the_fermi_level_percent": {"V 3d": 41, "Pd 4d": 38, "Mn 3d": 2, "the rest": 19}, "states_at_the_fermi_level_per_eV_per_atom_of_its_element": {"V 3d": 1.39, "Mn 3d": 0.17, "Pd 4d": 0.32}}, "ground_state": {"method": "r²SCAN", "program": "our DFT code", "energy_above_hull_meV_per_atom": 28, "magnetic_order": "ferrimagnetic"}, "notes_on_the_results": {"notes": ["Within 1.5 eV of the Fermi level the density of states, per eV and atom and averaged over about 0.1 eV, is highest (1.50) at the lower end of that range. Within 1.5 eV of the Fermi level it is lowest (0.56) at +1.05 eV."]}, "run_times": {"this_property": ["Our DFT code, r²SCAN single point with density of states (11 atoms, 486 k-points, 3,179-point k-mesh for the density of states, spin-polarised): 99 s on 16 vCPUs (AMD EPYC)."]}}